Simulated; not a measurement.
{"formula": "Sc5IrPt2", "space_group": "Pbam", "property": "plasma frequency and Fermi velocity", "method": {"name": "r²SCAN", "program": "The DFT code and BoltzTraP2 26.3.1", "known_error": "In our tests on 28 metals, its plasma frequencies missed the measured ones by 13% in the median and were mostly too high, most of all in the magnets Fe and FeSn, at 1.7 and 2.6 times the measured."}, "notes": ["BoltzTraP2 interpolated the bands from 2055 irreducible k-points. The sums over the Fermi surface are at 300 K, without spin–orbit coupling. The plasma frequency is Drude's, unscreened. All electrons are taken to have one mean free path λ, which isn't calculated. Correlations that make electrons heavier are left out."], "values": {"plasma_frequency_eV": 2.26, "rms_fermi_velocity_1e5_m_per_s": 2.41, "resistivity_times_mean_free_path_1e-16_ohm_m2": 26.3, "lowest_plasma_frequency_eV": 1.92, "highest_plasma_frequency_eV": 2.67, "resistivity_times_mean_free_path_along_best_axis_1e-16_ohm_m2": 22.1, "resistivity_times_mean_free_path_along_worst_axis_1e-16_ohm_m2": 31.6}, "structure": {"cell": {"a": 6.241, "b": 11.012, "c": 4.508}, "sites": [["Sc", "2a", 0, 0, 0], ["Sc", "4g", 0.1516, 0.2832, 0], ["Sc", "4h", 0.1741, 0.5999, 0.5], ["Ir", "2c", 0, 0.5, 0], ["Pt", "4h", 0.0842, 0.8485, 0.5]], "relaxed_in": "r²SCAN", "starting_structure": "a calculated one from the Alexandria database"}, "ground_state": {"method": "r²SCAN", "program": "dft", "energy_above_hull_meV_per_atom": 43, "magnetic_order": "none"}, "notes_on_the_results": {"notes": ["The plasma frequency is 2.67 eV along c, 2.11 along b and 1.92 along a, with a root mean square of 2.26. On their own k-mesh, these sums have 0.65 states per eV and atom at the Fermi level.", "The resistivity times λ is 22.1 × 10⁻¹⁶ Ω m² along c, 26.8 along b and 31.6 along a, with a harmonic mean of 26.3."]}, "run_times": {"this_property": ["r²SCAN single point with band energies, 11 runs (16 atoms, 140 k-points): from 16 s (bands at 54 k-points) to 60 s (bands at 792 k-points) on 16 vCPUs (AMD EPYC), summing to 6.6 min.", "BoltzTraP2, band interpolation and Boltzmann transport, 5 runs (16 atoms, 8 bands): from 3 s (54 irreducible k-points) to 30 s (2,055 irreducible k-points) on 4 vCPUs (AMD EPYC), summing to 44 s.", "Together these used 1.8 vCPU-hours."]}}